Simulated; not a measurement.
{"formula": "ZnSiN2", "space_group": "Pna2_1", "property": "relaxed structure and ground state", "method": {"name": "MS2", "program": "VASP 6.6.1", "in_general": "The crystal is relaxed with density functional theory in VASP, a plane-wave PAW code, using MS2, a meta-GGA functional, with spin. DFT starts from a learned potential's guess (PET-MAD or PET-OMat) where that lies near the starting structure, and from the starting structure too where the guess goes far. A few collinear magnetic orders are tried wherever a moment survives, and the relaxation keeps the starting symmetry unless such an order lowers it. All this is at 0 K, for perfectly ordered crystals, without zero-point energy, spin–orbit coupling, a Hubbard U or long-range dispersion forces. VASP gives the energies, forces and stresses, and our own optimiser moves the atoms and the cell, with the stress corrected for the finite cutoff. In our tests, runs on one structure settled in states up to 0.17 eV per atom apart, and volumes were up to 8% too small."}, "values": {"volume_Å3_per_atom": 10.23, "density_g_per_cm3": 4.93, "formation_energy_eV_per_atom": -0.802, "band_gap_eV": 3.51, "least_direct_gap_eV": 3.82, "magnetic_order": "none"}, "structure": {"cell": {"a": 5.223, "b": 6.241, "c": 5.019}, "sites": [["Zn", "4a", 0.0834, 0.1243, 0], ["Si", "4a", 0.0728, 0.625, 0.0002], ["N", "4a", 0.0554, 0.599, 0.3459], ["N", "4a", 0.1074, 0.1518, 0.4046]], "relaxed_in": "MS2", "starting_structure": "a calculated one from the Materials Project", "before_relaxation": {"space_group": "Pna2_1", "cell": {"a": 5.239, "b": 6.252, "c": 5.025}, "sites": [["Zn", "4a", 0.0835, 0.1244, 0], ["Si", "4a", 0.0727, 0.6251, 0.0006], ["N", "4a", 0.0557, 0.5985, 0.3462], ["N", "4a", 0.108, 0.1522, 0.4054]]}}, "notes_on_the_results": {"notes": ["Relaxed ZnSiN₂: space group Pna2_1, 16 atoms in the primitive cell, 10.23 Å³ per atom, 4.93 g/cm³", "Neighbours: Zn has 4 N (1 at 2.03, 1 at 2.04 and 2 at 2.05 Å) [ZnN₄ tetrahedron, angles 105 to 117°]. Si has 4 N (1 at 1.73 and 3 at 1.75 Å) [SiN₄ tetrahedron]. N1 has 2 Si at 1.73 and 1.75 Å (123° apart) and 2 Zn at 2.03 and 2.05 Å. N2 has 2 Si at 1.75 Å (121° apart) and 2 Zn at 2.04 and 2.05 Å. The shortest Zn–Si distance is 2.99 Å, Si–Si 3.04 Å and Zn–Zn 3.05 Å.", "Formation energy: −0.802 eV per atom, from hcp Zn (space group P6_3/mmc), Si (space group Fd-3m) and N₂ molecules.", "Magnetism: no moments survive from a start with parallel spins.", "Band gap (MS2): 3.51 eV, indirect, from the zone-boundary point k = (0, 0.5, 0.5) to Γ. The least direct gap is 3.82 eV, at Γ. Here k is in the reciprocal axes of the conventional cell."]}, "run_times": {"this_calculation": ["VASP, MS2 single point, 2 runs (16 atoms): 4.5 min (36 k-points, spin-polarised, light settings) and 5.4 min (120 k-points) on 4 vCPUs (AMD EPYC).", "The learned potential PET-OMat, finite-difference Hessian to precondition DFT's relaxation (16 atoms): 5 s on 4 vCPUs (AMD EPYC).", "VASP, MS2 relaxation (16 atoms, 36 k-points, 3 steps): 3.1 min on 16 vCPUs (AMD EPYC).", "VASP, MS2 single point with band energies (16 atoms, 72 k-points, bands at 146 k-points): 6.1 min on 16 vCPUs (Intel Xeon).", "Together these used 3.1 vCPU-hours."]}}